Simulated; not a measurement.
{"formula": "CaLa2S4", "space_group": "I-42d", "property": "Raman spectrum", "method": {"name": "harmonic modes at Γ, from force constants, Born charges and Raman tensors by perturbation theory in r²SCAN, with Placzek's formula for a powder's areas at 532 nm and 300 K, off resonance", "program": "The DFT code, with our own scripts for the modes, their symmetries and their areas", "known_error": "In our tests on 40 insulators, half of 110 measured Raman lines were met within 1.4%, and nine in ten within 7%; the line of largest area was the one that is measured strongest in 8 of 10 crystals (whose spectra we took from memory), and no efficiency was set against a measured one."}, "notes": ["Strongest means of largest area. Widths aren't calculated, and a narrow line may stand taller.", "Only a few kinds of bond are examined in naming a mode's motion, so it may also stretch others.", "Stability away from Γ wasn't calculated.", "The remaining notes are on the crystal's structure and ground state.", "The gap in r²SCAN is typically 20 to 30% too narrow, by our tests."], "caution": "Some of these results are doubtful; see the notes after them.", "values": {"lines_allowed_by_symmetry": 24, "strongest_line_cm-1": 170, "strongest_line_percent_of_area": 37, "strongest_line_efficiency_1e-9_per_cm_per_sr": 540, "total_efficiency_1e-9_per_cm_per_sr": 1400, "lines": [{"frequency_cm-1": 81, "symmetry": "B2", "area_percent_of_strongest": "<1", "kinetic_energy_and_motion": "La 62%, Ca 33%; stretches Ca–S"}, {"frequency_cm-1": 81, "symmetry": "A1", "area_percent_of_strongest": 5, "kinetic_energy_and_motion": "La 99%"}, {"frequency_cm-1": 84, "symmetry": "B1", "area_percent_of_strongest": 9, "kinetic_energy_and_motion": "La 51%, Ca 48%; stretches Ca–S"}, {"frequency_cm-1": 87, "symmetry": "E", "area_percent_of_strongest": 4, "kinetic_energy_and_motion": "La 77%"}, {"frequency_cm-1": 116, "symmetry": "E", "area_percent_of_strongest": 3, "kinetic_energy_and_motion": "La 45%, S 33%, Ca 22%"}, {"frequency_cm-1": 125, "symmetry": "B1", "area_percent_of_strongest": 6, "kinetic_energy_and_motion": "Ca 51%, La 49%; stretches Ca–S"}, {"frequency_cm-1": 132, "symmetry": "E", "area_percent_of_strongest": "<1", "kinetic_energy_and_motion": "S 56%, La 43%"}, {"frequency_cm-1": 136, "symmetry": "B2", "area_percent_of_strongest": "<1", "kinetic_energy_and_motion": "S 43%, Ca 38%, La 18%; stretches Ca–S and La–S"}, {"frequency_cm-1": 158, "symmetry": "E", "area_percent_of_strongest": 14, "kinetic_energy_and_motion": "S 50%, La 32%, Ca 18%"}, {"frequency_cm-1": 165, "symmetry": "B2", "area_percent_of_strongest": 3, "kinetic_energy_and_motion": "S 80%; stretches La–S"}, {"frequency_cm-1": 170, "symmetry": "A1", "area_percent_of_strongest": 100, "kinetic_energy_and_motion": "S 99%; stretches La–S"}, {"frequency_cm-1": 184, "symmetry": "E", "area_percent_of_strongest": 25, "kinetic_energy_and_motion": "S 81%, La 18%; stretches La–S"}, {"frequency_cm-1": 195, "symmetry": "B2", "area_percent_of_strongest": "<1", "kinetic_energy_and_motion": "S 47%, La 42%; stretches La–S"}, {"frequency_cm-1": 196, "symmetry": "E", "area_percent_of_strongest": 4, "kinetic_energy_and_motion": "Ca 54%, S 42%; stretches Ca–S and La–S"}, {"frequency_cm-1": 203, "symmetry": "E", "area_percent_of_strongest": 1, "kinetic_energy_and_motion": "Ca 53%, S 35%; stretches Ca–S"}, {"frequency_cm-1": 211, "symmetry": "E", "area_percent_of_strongest": 2, "kinetic_energy_and_motion": "S 70%, Ca 27%; stretches Ca–S and La–S"}, {"frequency_cm-1": 214, "symmetry": "B2", "area_percent_of_strongest": 4, "kinetic_energy_and_motion": "S 96%; stretches La–S"}, {"frequency_cm-1": 225, "symmetry": "B1", "area_percent_of_strongest": 3, "kinetic_energy_and_motion": "S 100%"}, {"frequency_cm-1": 233, "symmetry": "E", "area_percent_of_strongest": 19, "kinetic_energy_and_motion": "S 94%; stretches La–S"}, {"frequency_cm-1": 252, "symmetry": "B1", "area_percent_of_strongest": "<1", "kinetic_energy_and_motion": "S 99%; stretches La–S"}, {"frequency_cm-1": 261, "symmetry": "A1", "area_percent_of_strongest": 51, "kinetic_energy_and_motion": "S 100%; stretches La–S"}, {"frequency_cm-1": 262, "symmetry": "A1", "area_percent_of_strongest": 8, "kinetic_energy_and_motion": "S 100%; stretches La–S"}, {"frequency_cm-1": 287, "symmetry": "E", "area_percent_of_strongest": 6, "kinetic_energy_and_motion": "S 99%; stretches La–S"}, {"frequency_cm-1": 291, "symmetry": "B1", "area_percent_of_strongest": "<1", "kinetic_energy_and_motion": "S 100%; stretches La–S"}], "optical_modes_by_where_symmetry_allows_them": {"Raman": "4A1 + 5B1", "Raman and infrared": "5B2 + 10E", "neither Raman nor infrared": "5A2"}, "mean_electronic_permittivity": 6.63}, "structure": {"cell": {"a": 8.686, "c": 8.749}, "sites": [["Ca", "4a", 0, 0, 0], ["La", "8d", 0.3689, 0.25, 0.125], ["S", "16e", 0.0721, 0.181, 0.3041]], "relaxed_in": "r²SCAN", "starting_structure": "a calculated one from the Materials Project"}, "ground_state": {"method": "r²SCAN", "program": "dft", "energy_above_hull_meV_per_atom": 14, "magnetic_order": "none"}, "notes_on_the_results": {"notes": ["In the vibration at 170 cm⁻¹, with the largest move of an atom taken as 0.1 Å, the first-order changes of length include −0.07 to +0.07 Å for Ca–S (2.88 to 3.15 Å long) and −0.07 to +0.06 Å for La–S (2.90 to 3.18 Å long, and changing most at 3.18).", "With a least direct gap of only 2.59 eV in r²SCAN, the Raman strengths are rough, and in our test a gap of 1.2 eV gave ZnO the wrong strongest line. They grow fast as a gap narrows, so any error in the gap shows in them, and a laser of 2.33 eV that is near the real gap, or above it, gives other strengths, by resonance.", "Polar modes are given at their transverse frequencies, with only the Raman area that is scattered within about 15 cm⁻¹ of those. Their longitudinal and oblique waves scatter at other frequencies, up to 314 cm⁻¹, and are left out of the lines, the total and the shares."]}, "run_times": {"this_property": ["r²SCAN DFPT Γ-point phonons, permittivity and Born charges with their ground state (14 atoms, 45 k-points, further k-points of its own for the field's response): 3.8 min on 4 vCPUs (Intel Xeon Platinum 8375C).", "r²SCAN DFPT Raman tensors and χ⁽²⁾ with their ground state (14 atoms, 3×3×3 k-mesh, further k-points of its own for the field's response): 2.0 min on 16 vCPUs (Intel Xeon).", "Together these used 47 vCPU-minutes."]}}